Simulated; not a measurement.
{"formula": "Ge4Te3Se", "space_group": "R3m", "property": "point defect", "of": {"defect": "Te on Se's site"}, "method": {"name": "r²SCAN+rVV10 supercell at one k-point, searched from several starting structures in PBEsol, corrected for its size, and set against HSE06's band edges", "program": "VASP 6.6.1, with our DFT code for the band edges and the permittivity, and pydefect 0.10.1 for the correction", "known_error": "This sort of defect wasn't checked systematically, but donors' levels deeper than 0.1 eV were 0.4 eV from measured ones on average, and anion vacancies' 0.6 eV; formation energies were 0.5 eV off for Schottky and Frenkel pairs, nearly all in halides, and a like calculation of neutral oxygen vacancies was 0.8 eV off."}, "notes": ["An electron that might trap itself beside it wasn't sought. Only the nearest neighbours are listed, so longer bonds may be left out.", "The remaining notes are on the crystal's structure and ground state.", "The ground state's two gaps alone don't show whether spin–orbit coupling has inverted the bands."], "caution": "Some of these results are doubtful; see the notes after them.", "structure": {"cell": {"a": 8.236, "c": 10.785}, "sites": [["Ge", "3a", 0, 0, 0], ["Ge", "9b", 0.1575, 0.8425, 0.3335], ["Te", "9b", 0.1664, 0.8336, 0.802], ["Se", "3a", 0, 0, 0.4559]], "relaxed_in": "r²SCAN+rVV10", "starting_structure": "an ordered model of a disordered alloy, made by putting other elements into a structure from the Materials Project or the Crystallography Open Database and relaxing it with the learned potential PET-OMat"}, "values": {"stable_charges": null, "transition_levels": null, "formation_energy_with_fermi_level_at_valence_band_top_eV": null, "formation_energy_with_fermi_level_in_mid_gap_eV": null}, "ground_state": {"method": "r²SCAN+rVV10", "program": "our DFT code", "energy_above_hull_meV_per_atom": 47, "magnetic_order": "none"}, "notes_on_the_results": {"notes": ["Charges from +2 to −2 were calculated, in a supercell of 48 atoms whose images lie 10.2 Å apart. There, at one mean-value k-point, away from Γ, VASP relaxed 13 defect structures with PBEsol, and then, with r²SCAN+rVV10, the best at each charge that the defect held. A relaxation stops, often at its first step in the second functional, once it is predicted to gain under 4 meV more in the first or 8 meV in the second, and that gain is counted. One that runs out of steps may have up to 50 meV left. The size correction (after Kumagai and Oba) uses a static permittivity of 38 to 106 by axis, from our DFT code's perturbation theory with r²SCAN. That functional gives this crystal a direct gap of only 0.35 eV, so the permittivity is a rough one, from a coarse k-mesh that avoids the points of high symmetry.", "The band edges are HSE06's, by our DFT code, 0.5 eV apart. Aligned by the mean electrostatic potential, HSE06's valence-band top lies 0.07 eV below r²SCAN+rVV10's, and its conduction-band bottom 0.09 eV above r²SCAN+rVV10's, whose gap is 0.33 eV with the supercell's settings. These values leave out spin–orbit coupling, which narrows the ground state's gap by 0.06 eV. Unless it is said below, a deep level stays put while those edges move, so its depth changes by that edge's shift.", "The defect's levels aren't settled, since at a charge of −2 the whole cell rearranged. Started from the same rearrangement, the perfect supercell gains nothing that matters in PBEsol, so the rearrangement is the defect's own, and reaches too far for this cell.", "The study goes on without counting those runs of the defect, so none of the numbers below is settled. That leaves no calculated state at a charge of −2, though one there may be stable. It may lie far lower, so any formation energy below may be far too high, and any charge beyond those that were calculated is a guess. The states that are counted give no level in the gap.", "At a charge of 0, it has 6 Ge at 2.75 to 3.34 Å, where Se had 6 Ge at 2.61 to 3.39 Å.", "Formation energy, not settled: −0.28 eV with the Fermi level in mid-gap (−0.28 eV at the valence-band top and −0.28 eV at the conduction-band bottom), under the conditions of growth that favour the defect most, with chemical potentials, counted from the elements at 0 K, of −0.07 eV for Te and −0.42 eV for Se, in equilibrium with solid GeTe from Alexandria. Where the energy is below zero, the defect would form until it had moved the Fermi level. These energies put the crystal 47 meV per atom above its competing phases of other formulas, so it is taken as level with them, which narrows the chemical potentials' range or fixes them.", "At a charge of −2 at least one starting structure didn't settle, or rearranged the whole cell, and is left out.", "These further numbers aren't settled. A state at a charge of −2 isn't counted, since the whole cell rearranged. If it is counted, then by r²SCAN+rVV10's own states, at 0 and −2, the uncounted state at a charge of −2 misses being stable by 0.08 eV.", "The remaining notes are on the crystal's structure and ground state.", "In r²SCAN+rVV10, a gap as narrow as this crystal's is often half the real one, or less."]}, "run_times": {"this_property": ["Our DFT code, r²SCAN single point, 2 runs (8 atoms): 6 s (54 k-points) and 7 s (196 k-points) on 4 vCPUs (AMD EPYC).", "Our DFT code, r²SCAN single point with band energies, 4 runs (8 atoms, 108 k-points): from 9 s (bands at 28 k-points) to 20 s (bands at 101 k-points) on 4 vCPUs (AMD EPYC), summing to 49 s.", "Our DFT code, HSE06 single point with band energies (8 atoms, 80 k-points, bands at 3 k-points): 69 s on 16 vCPUs (AMD EPYC).", "Our DFT code, r²SCAN DFPT permittivity and Born charges with their ground state (8 atoms, 50 k-points): 2.4 min on 4 vCPUs (AMD EPYC).", "Our DFT code, r²SCAN DFPT Γ-point phonons with their ground state (8 atoms, 50 k-points): 22 s on 16 vCPUs (AMD EPYC).", "pydefect, finite-size charge corrections, 13 runs: 2 to 3 s each on 4 vCPUs, summing to 28 s.", "Its runs, timed or not, include those on the perfect crystal, and any on an element, but not those behind its hull of competing phases."]}}